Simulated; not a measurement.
{"formula": "Mg6HfS8", "space_group": "Fm-3m", "property": "refractive index and optical absorption", "method": {"name": "r²SCAN by independent particles, moved to HSE06's gap, without excitons, local fields, phonons or spin–orbit coupling", "program": "dft", "known_error": "In our tests on 54 crystals with direct gaps over 1.2 eV, it missed the refractive index measured below the gap by 3% on average, while Abbe numbers were about a quarter too high, and absorption near the edge was often only half the measured."}, "notes": ["The onsets share the error of HSE06's gap. In our tests on 150 semiconductors to which it gave 1 to 4 eV, HSE06 missed the measured gap by 0.3 eV on average, and was up to about 1 eV too narrow in ionic ones.", "The remaining notes are on the crystal's structure and ground state.", "The gap in r²SCAN is typically 20 to 30% too narrow, by our tests."], "caution": "Some of these results are doubtful; see the notes after them.", "values": {"refractive_index_at_long_wavelengths": 2.3, "electronic_permittivity": 5.31, "refractive_index_at_589_nm": 2.41, "abbe_number": 17, "onset_of_direct_absorption_at_1_per_μm_eV": 3.41, "onset_above_band_gap_eV": 0.03, "onset_of_direct_absorption_at_10_per_μm_eV": 3.72, "direct_absorption_at_589_nm_per_μm": 0, "efficiency_of_an_ideal_solar_cell_0.5_μm_thick_by_direct_absorption_percent": 1.6}, "structure": {"cell": {"a": 10.428}, "sites": [["Mg", "24d", 0, 0.25, 0.25], ["Hf", "4a", 0, 0, 0], ["S", "8c", 0.25, 0.25, 0.25], ["S", "24e", 0.2441, 0, 0]], "relaxed_in": "r²SCAN", "starting_structure": "a calculated one, made by putting other elements into a structure from the Materials Project or the Crystallography Open Database and relaxing it with the learned potential PET-OMat"}, "ground_state": {"method": "r²SCAN", "program": "dft", "energy_above_hull_meV_per_atom": 10, "magnetic_order": "none"}, "notes_on_the_results": {"notes": ["Every transition is moved up by 0.59 eV, which makes the least direct gap 3.40 eV, as in HSE06. That is also its band gap, to within 0.02 eV.", "The transition across r²SCAN's least direct gap, at Γ, is weak: its Kane energy 2|p|²/m is 0.73 eV, as a mean over polarisations. Several states lie at each end, and the Kane energy is summed over those at one end. The first transition at that point whose mean Kane energy is 1 eV or more lies 1.33 eV higher.", "Up to 10 eV, the mean ε₂, smoothed, has peaks of 3.7 at 4.0 eV, 4.9 at 5.4 eV and 14 at 7.5 eV.", "Spin–orbit coupling, which is left out, narrows the least direct gap by 0.10 eV, and may move the onsets by as much."]}, "run_times": {"this_property": ["HSE06 single point with band energies (15 atoms, 3×3×3 k-mesh, bands at 4 k-points): 18 s on 16 vCPUs (AMD EPYC).", "r²SCAN single point with independent-particle optics, 2 runs (15 atoms, 4×4×4 k-mesh): 27 s (1 k-point for the optics, 32 empty bands) and 3.2 min (61 empty bands) on 4 vCPUs (Intel Xeon).", "Together these used 20 vCPU-minutes."]}}